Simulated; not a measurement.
{"formula": "LuIn(BO3)2", "space_group": "R-3", "property": "spin–orbit splittings at the band edges", "method": {"name": "r²SCAN with spin–orbit coupling", "program": "dft", "known_error": "In our tests on 11 semiconductors with no atom heavier than tellurium, r²SCAN's split-off energies were typically 5% under the measured ones (in Carrier and Wei, arXiv:cond-mat/0403409), while its gaps are usually too narrow, and its spin splittings have had only one test against measurement (Sakano et al., arXiv:1205.3005)."}, "notes": ["The bands, and so the gap, were made self-consistent with spin–orbit coupling, with no atom moved.", "The crystal has an inversion, which with time reversal keeps every level twofold, so no band's spins are split.", "r²SCAN puts lutetium's filled 4f level too high, so it may form the valence top here or mix into it, where a real crystal's doesn't.", "Coordinates of k are in the reciprocal axes of the conventional cell.", "The remaining notes are on the crystal's structure and ground state.", "The gap in r²SCAN is typically 20 to 30% too narrow, by our tests."], "structure": {"cell": {"a": 4.876, "c": 15.858}, "sites": [["Lu", "3a", 0, 0, 0], ["In", "3b", 0, 0, 0.5], ["B", "6c", 0, 0, 0.2466], ["O", "18f", -0.004, 0.2805, 0.7519]], "relaxed_in": "r²SCAN", "starting_structure": "a calculated one, made by putting other elements into a structure from the Materials Project or the Crystallography Open Database and relaxing it with the learned potential PET-OMat"}, "values": {"r²SCAN_gap_without_the_coupling_eV": 4.5, "r²SCAN_gap_with_the_coupling_eV": 4.47, "valence_top_at": "zone-boundary point k = (0.5, 0, 0.5)", "conduction_bottom_at": "Γ", "valence_spin_splitting_meV": 0, "valence_spin_splitting_coefficient_α_eV_Å": 0, "conduction_spin_splitting_meV": 0, "conduction_spin_splitting_coefficient_α_eV_Å": 0}, "ground_state": {"method": "r²SCAN", "program": "dft", "energy_above_hull_meV_per_atom": 6, "magnetic_order": "none"}, "notes_on_the_results": {"notes": ["Without the coupling, neither edge is a threefold level that lies clear of the other bands, so no split-off energy is given."]}, "run_times": {"this_property": ["r²SCAN+SOC single point with band energies (10 atoms, 98 k-points, with a search for the band edges over many further k-points): 6 s on 16 vCPUs (AMD EPYC)."]}}